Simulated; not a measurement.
{"formula": "ZrSe2", "space_group": "P2_1/m", "property": "dielectric response", "method": {"name": "r²SCAN perturbation theory, at 0 K", "program": "dft", "known_error": "In our tests against measurements, in r²SCAN, electronic permittivities over 5, in transition metals' compounds, were typically 16% too high (12 crystals), and static ones under 20 in those compounds were 13% off (10, mostly measured at room temperature)."}, "notes": ["In our tests on crystals that have gaps under 1.5 eV and no Pb or Bi, the electronic permittivity was up to 40% off.", "The indices and the reflectance, at normal incidence, hold well below the gap and above the vibrations, and the polarisability is by Clausius and Mossotti's relation. A single permittivity is a mean over directions, and the single index and the reflectance follow from the mean electronic permittivity. The principal indices are listed lowest first, and the birefringence is their spread.", "Tensors have x along a and y in the plane of a and b, and a Born tensor is that of the atom at its site's listed position, with a row for each direction of the field. An element's sites are numbered in the structure's order.", "The listed frequencies are harmonic, at Γ and transverse, with each degenerate set given once. Stability away from Γ wasn't calculated."], "caution": "Some of these results are doubtful; see the notes after them.", "structure": {"cell": {"a": 5.414, "b": 3.97, "c": 6.935, "beta": 107.93}, "sites": [["Zr", "2e", 0.1346, 0.25, 0.2737], ["Se", "2e", 0.7232, 0.25, 0.4308], ["Se", "2e", 0.7281, 0.25, 0.9352]], "relaxed_in": "r²SCAN", "starting_structure": "a calculated one from the Alexandria database"}, "values": {"static_permittivity": 19.3, "electronic_permittivity": 11.6, "ionic_permittivity": 7.73, "refractive_index": 3.4, "principal_refractive_indices": [3.219, 3.299, 3.674], "birefringence": 0.455, "reflectance_below_the_gap": 0.298, "electronic_polarisability_Å3_per_formula_unit": 13.2, "static_permittivity_tensor": [[15.5, 0, -3.0], [0, 18.2, 0], [-3.0, 0, 24.3]], "electronic_permittivity_tensor": [[10.4, 0, -0.5], [0, 10.9, 0], [-0.5, 0, 13.4]], "born_charges_e": [{"site": "Zr", "mean": 4.64, "tensor": [[3.47, 0, -0.52], [0, 4.75, 0], [-0.62, 0, 5.69]]}, {"site": "Se1", "mean": -2.49, "tensor": [[-2.76, 0, 0.49], [0, -2.11, 0], [0.56, 0, -2.61]]}, {"site": "Se2", "mean": -2.15, "tensor": [[-0.71, 0, 0.03], [0, -2.64, 0], [0.06, 0, -3.09]]}], "infrared_active_frequencies_cm-1": [123, 127, 187, 195, 209, 226], "permittivity_that_each_adds": [0.09, 0.75, 3.29, 2.35, 0.4, 0.85], "other_optical_frequencies_cm-1": [89, 99, 111, 147, 167, 181, 196, 214, 238], "highest_polar_longitudinal_frequency_cm-1": 261}, "ground_state": {"method": "r²SCAN", "program": "dft", "energy_above_hull_meV_per_atom": 72, "magnetic_order": "none"}, "notes_on_the_results": {"notes": ["The k-mesh may be coarse for the vibrations. It wasn't refined further, since a small error in their forces would change the static permittivity by under 4%.", "The least direct gap is only 1.22 eV in r²SCAN, whose gaps are usually too narrow, so the electronic permittivity and the figures that grow with it may be too large. In our tests r²SCAN's ε∞ was 7% above measurement in GaAs, but 29% in Cu₂O, whose band edge has d states.", "Of the 7.73 that the ions add to the mean permittivity, 3.29 comes from the vibration at 187 cm⁻¹ (kinetic energy 55% Zr and 45% Se), 2.35 from that at 195 cm⁻¹ (61% Zr and 39% Se) and 0.85 from that at 226 cm⁻¹ (59% Zr and 41% Se). The lowest vibration that adds 0.1 or more is at 127 cm⁻¹ (99% Se), and adds 0.75. The polar vibrations' mean frequency, weighted by what each adds and taken over inverse squares, is 183 cm⁻¹.", "The lowest optical vibration's kinetic energy is 52% Zr and 48% Se, and the highest one's 73% Zr and 27% Se.", "The structure's symmetry forbids piezoelectricity.", "The remaining notes are on the crystal's structure and ground state.", "The crystal lies 72 meV per atom above another structure of this formula, one from the Materials Project in space group P-3m1.", "At its size, the gap in r²SCAN is typically 20 to 40% too narrow, by our tests, and can be under half the real one."]}, "run_times": {"this_property": ["r²SCAN DFPT Γ-point phonons, permittivity and Born charges with their ground state (6 atoms, 168 k-points, 672-point k-mesh for the density and further k-points of its own for the field's response): 1.9 min on 16 vCPUs (Intel Xeon)."]}}